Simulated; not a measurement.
{"formula": "GeS2", "space_group": "Fdd2", "property": "point defect", "of": {"defect": "As on Ge's site", "site": ["Ge", "8a", 0, 0, 0]}, "method": {"name": "r²SCAN+rVV10 supercell at one k-point, searched from several starting structures in PBEsol, corrected for its size, and set against HSE06's band edges", "program": "VASP 6.6.1, with our DFT code for the band edges and the permittivity, and pydefect 0.10.1 for the correction"}, "notes": ["Charges from +1 to −1 were calculated, in a supercell of 54 atoms whose images lie 11.8 Å apart. There, at one mean-value k-point, away from Γ, VASP relaxed twelve defect structures with PBEsol, and then, with r²SCAN+rVV10, the best at each charge that the defect held. A relaxation stops, often at its first step in the second functional, once it is predicted to gain under 4 meV more in the first or 8 meV in the second, and that gain is counted. One that runs out of steps may have up to 50 meV left. The size correction (after Kumagai and Oba) uses a static permittivity of 5.3 to 8.5 by axis. Of two sites it is on the one that is lowest at a charge of +1, by 0.00 eV in PBEsol. Its other charges were started only there, and on another site its levels may differ.", "The remaining notes are on the crystal's structure and ground state.", "The gap in r²SCAN+rVV10 is typically 20 to 30% too narrow, by our tests."], "caution": "Some of these results are doubtful; see the notes after them.", "structure": {"cell": {"a": 11.762, "b": 22.524, "c": 6.885}, "sites": [["Ge", "8a", 0, 0, 0], ["Ge", "16b", 0.1243, 0.1124, 0.2664], ["S", "16b", 0.0497, 0.4258, 0.3032], ["S", "16b", 0.0595, 0.3716, 0.8175], ["S", "16b", 0.0908, 0.2712, 0.4115]], "relaxed_in": "r²SCAN+rVV10", "starting_structure": "a calculated one from the Materials Project"}, "values": {"host_band_gap_eV": 3.53, "stable_charges": [1, 0, -1], "transition_levels": [{"charges": "+1/0", "above_valence_band_eV": 1.59, "below_conduction_band_eV": 1.93}, {"charges": "0/-1", "above_valence_band_eV": 1.99, "below_conduction_band_eV": 1.54}], "formation_energy_with_fermi_level_at_valence_band_top_eV": {"+1": -0.67, "0": 0.93, "-1": 2.91}, "formation_energy_with_fermi_level_in_mid_gap_eV": 0.93, "growth_for_these_energies": {"favours_the_defect": "most", "chemical_potentials_from_elements_at_0_K_eV": {"As": -0.43, "Ge": -1.18}, "in_equilibrium_with": ["elemental S", "solid As₂S₃ from the Materials Project"]}, "unpaired_electrons": {"+1": 0, "0": 1, "-1": 0}, "capture_of_a_carrier": {"charge_before": 1, "captures": "electron", "zero_phonon_line_eV": 1.93, "relaxation_energy_eV": 0.93, "mean_phonon_energy_meV": 34, "huang_rhys_factor": 27.1, "classical_barrier_to_nonradiative_capture_eV": 0.27, "emission_peak_if_radiative_eV": 1.01, "emission_width_at_300_K_eV": 0.55}}, "ground_state": {"method": "r²SCAN+rVV10", "program": "our DFT code", "energy_above_hull_meV_per_atom": 6, "magnetic_order": "none"}, "notes_on_the_results": {"notes": ["Aligned by the mean electrostatic potential, HSE06's valence-band top lies 0.46 eV below r²SCAN+rVV10's, and its conduction-band bottom 0.31 eV above r²SCAN+rVV10's, whose gap is 2.75 eV with the supercell's settings. Unless it is said below, a deep level stays put while those edges move, so its depth changes by that edge's shift.", "At a charge of +1, it has 4 S at 2.20 Å, where Ge had 4 S at 2.23 Å. At a charge of 0, with one unpaired electron and 83% of the atoms' spin on two S and one As, it has 4 S at 2.27 to 2.42 Å, where Ge had 4 S at 2.23 Å. At a charge of −1, it has 4 S at 2.34 to 2.56 Å, where Ge had 4 S at 2.23 Å, and 2 S atoms have moved 0.8 Å off their sites.", "At a charge of +1 the defect can capture an electron from the conduction-band bottom, which frees 1.93 eV. The atoms then move, by 6.7 amu^½ Å in mass-weighted distance, and give 0.93 eV to phonons, so the emission peaks at 1.01 eV. Of that relaxation, 0.11 eV is the correction for the cell's size, mostly for the ions' polarisation beyond it. The motion and its forces are only those within the cell. By the forces that set off that motion, the phonons' mean energy is 34 meV, and so the Huang–Rhys factor is 27. That makes the band 0.42 eV wide at half its height in the cold, and 0.55 eV at 300 K. The two states' parabolas cross 0.27 eV up, which is the classical barrier to capture without light. Any error in HSE06's gap passes into these energies. Stiff modes rule the phonons' mean energy, so the Huang–Rhys factor is a lower bound. The electron is taken from its band's edge, though by this method it first traps itself in this crystal, by 0.39 eV, which would lower the zero-phonon line by as much. In our tests in GaN, this method's emission peaks were 0.15 to 0.9 eV too low.", "With the Fermi level less than 0.67 eV above the valence-band top, or less than 0.61 eV below the conduction-band bottom, its energy is below zero, so it would form until it had pushed the Fermi level back.", "Only the nearest neighbours are listed, so longer bonds may be left out. HSE06 often makes so wide a gap too narrow, by a few tenths of an eV or, in the widest, by over 2 eV, so levels may lie further from one edge or both than is given, and one just inside the true gap may be missed. The edges' error also passes into the formation energies of charged states, and of those with a shallow or localised carrier.", "The remaining notes are on the crystal's structure and ground state.", "The crystal's relaxation began in space group Pc with 36 atoms in the primitive cell, and ended within 0.03 Å of the higher symmetry of space group Fdd2.", "The crystal lies 6 meV per atom above another structure of this formula, a measured one (COD 1528803) in space group I-42d."], "on_the_method": {"known_error": "Twenty donors' levels were 0.15 eV from measured ones on average, but the seven deeper than 0.1 eV were 0.4 off and the worst 1.4; formation energies were 0.5 eV off for Schottky and Frenkel pairs, nearly all in halides, and a like calculation of neutral oxygen vacancies was 0.8 eV off."}}, "run_times": {"this_property": ["Our DFT code, r²SCAN single point, 2 runs (18 atoms): 14 s (20 k-points) and 30 s (96 k-points) on 4 vCPUs (AMD EPYC).", "Our DFT code, r²SCAN single point with band energies, 2 runs (18 atoms, 20 k-points): 13 s (bands at 37 k-points) and 17 s (bands at 55 k-points) on 16 vCPUs (AMD EPYC).", "Our DFT code, r²SCAN single point with band energies (18 atoms, 20 k-points, bands at 20 k-points): 24 s on 4 vCPUs (AMD EPYC).", "Our DFT code, HSE06 single point with band energies (18 atoms, 20 k-points, bands at 6 k-points): 32 min on 16 vCPUs (AMD EPYC).", "Our DFT code, r²SCAN single point with band energies (18 atoms, 63 k-points, bands at 4 k-points): 20 s on 4 vCPUs (AMD EPYC).", "Our DFT code, r²SCAN DFPT Γ-point phonons, permittivity and Born charges with their ground state (18 atoms, 32 k-points, further k-points of its own for the field's response): 71 s on 16 vCPUs (AMD EPYC).", "pydefect, finite-size charge corrections, 12 runs: 2 to 3 s each on 4 vCPUs (Intel Xeon), summing to 26 s.", "Its runs, timed or not, include those on the perfect crystal, and any on an element, but not those behind its hull of competing phases."]}}